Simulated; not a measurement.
{"formula": "Mn2CoAl2B2", "space_group": "Cmmm", "property": "magnetic moments under pressure", "method": {"name": "r²SCAN, from cells of slightly less and more volume with the shape and atoms relaxed, at 0 K", "program": "dft", "known_error": "In our tests of r²SCAN on three strongly magnetic metals, the net moment's fall with pressure was within 12% of the measured one in two of them, but three times too small in YFe₂, and in 29 crystals whose d ln m/d ln V was 1 or more, another meta-GGA found no magnetic order in half, and typically differed by a factor of two in the rest."}, "notes": ["The remaining notes are on the crystal's structure and ground state.", "r²SCAN puts the magnetic metals Cr, Fe and Co too low in energy beside many of their compounds, so one that has been made can seem unstable, most of all where that element is among its competing phases.", "r²SCAN can give a metal moments that are too large, or that the real one lacks, and can choose the wrong order."], "values": {"log_moment_slope_with_log_volume": 2.39, "hydrostatic_bulk_modulus_GPa": 145}, "structure": {"cell": {"a": 2.949, "b": 16.752, "c": 2.871}, "sites": [["Mn", "4i", 0, 0.1806, 0], ["Co", "2a", 0, 0, 0], ["Al", "4j", 0, 0.4182, 0.5], ["B", "4j", 0, 0.2793, 0.5]], "relaxed_in": "r²SCAN", "starting_structure": "a calculated one, made by putting other elements into a structure from the Materials Project or the Crystallography Open Database and relaxing it with the learned potential PET-OMat"}, "ground_state": {"method": "r²SCAN", "program": "dft", "energy_above_hull_meV_per_atom": 19, "magnetic_order": "antiferromagnetic"}, "notes_on_the_results": {"notes": ["With 2% less and more volume (steps of 0.02 in ln V), and the shape and atoms relaxed, in the same magnetic order, the pressure changes by +2.97 and −2.84 GPa, which is a bulk modulus of 145 GPa. Each 1% of volume changes a by 0.27%, b by 0.29% and c by 0.44%.", "The integral of the spin density's size, which is 0.91 μB per atom, changes by −5.13% when squeezed and by +4.42% when stretched, so d ln m/d ln V is 2.39."]}, "run_times": {"this_property": ["r²SCAN relaxation in a fixed cell, 6 runs (14 atoms, 756 k-points, spin-polarised): from 21 s (2 steps) to 44 s (4 steps) on 16 vCPUs (Intel Xeon), summing to 3.3 min."]}}